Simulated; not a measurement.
{"formula": "NaScS2", "space_group": "R-3m", "property": "band gap under pressure", "method": {"name": "r²SCAN, from cells of slightly less and more volume with the shape and atoms relaxed, at 0 K", "program": "dft", "known_error": "In our tests of r²SCAN on nine mostly stiff crystals without moments, the gap's dE/d ln V was on average 1.0 eV from the measured one and its dE/dP 7 meV per GPa, though a soft crystal's error per GPa can be many times that."}, "notes": ["The remaining notes are on the crystal's structure and ground state.", "The gap in r²SCAN is typically 20 to 30% too narrow, by our tests."], "caution": "Some of these results are doubtful; see the notes after them.", "structure": {"cell": {"a": 3.76, "c": 19.697}, "sites": [["Na", "3a", 0, 0, 0], ["Sc", "3b", 0, 0, 0.5], ["S", "6c", 0, 0, 0.2391]], "relaxed_in": "r²SCAN", "starting_structure": "a calculated one from the Materials Project"}, "values": {"gap_slope_with_pressure_meV_per_GPa": -30.8, "gap_slope_with_log_volume_eV": 1.72, "least_direct_gap_slope_with_log_volume_eV": -0.24, "hydrostatic_bulk_modulus_GPa": 55.7}, "ground_state": {"method": "r²SCAN", "program": "dft", "energy_above_hull_meV_per_atom": 0, "band_gap_eV": 2.06, "magnetic_order": "none"}, "notes_on_the_results": {"notes": ["With 2% less and more volume (steps of 0.02 in ln V), and the shape and atoms relaxed, the pressure changes by +1.16 and −1.07 GPa, which is a bulk modulus of 55.7 GPa. Each 1% of volume changes a by 0.27% and c by 0.46%.", "The r²SCAN gap changes by −36 meV when squeezed and by +33 meV when stretched, so dE/d ln V is 1.72 eV and dE/dP is −30.8 meV per GPa.", "The least direct gap changes by +4 meV when squeezed and by −5 meV when stretched, so its dE/d ln V is −0.24 eV and its dE/dP is 4.3 meV per GPa.", "A slope of under 1 eV in the volume is within the method's error, so even its sign is unsure."]}, "run_times": {"this_property": ["r²SCAN relaxation in a fixed cell, 5 runs (4 atoms, 500 k-points): from 6 s (1 step) to 12 s (3 steps) on 4 vCPUs (AMD EPYC), summing to 40 s.", "r²SCAN single point with band energies, 3 runs (4 atoms, 108 k-points, bands at 35 k-points): 4 to 5 s each on 4 vCPUs (AMD EPYC), summing to 13 s.", "Together these used 3.5 vCPU-minutes."]}}